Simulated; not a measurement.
{"formula": "Ti3GeC2", "space_group": "P6_3/mmc", "property": "a first look at the phonon spectrum and its stability", "method": {"name": "harmonic phonons in a learned potential, starting from the crystal as relaxed in r²SCAN", "program": "the learned potential PET-OMAD", "settings": {"potential": "PET-OMAD"}, "run_in": "PET-OMAD", "by_quantity": ["standard entropy: PET-OMAD, harmonic, on a structure that the potential relaxed and DFT didn't, at 298 K", "heat capacity: PET-OMAD, harmonic, at constant volume, on a structure that the potential relaxed and DFT didn't, at 298 K", "highest phonon at Γ without LO–TO splitting: PET-OMAD, harmonic, on a structure that the potential relaxed and DFT didn't"], "in_general": "The potential, and not DFT, relaxes the crystal. Force constants come from moving each atom in a supercell. A potential has no electric fields or spins, so the LO–TO splitting is missing. In PET-MAD, 14 of 217 non-magnetic crystals known at room temperature have imaginary modes, and nine in ten of the stable ones' entropies lie within 8% of measured ones (CRC Handbook; Robie and Hemingway, 1995). The potential gives the forces, and no DFT is run. Our own scripts relax the crystal, and find the force constants and frequencies at the calculated wavevectors. phonopy interpolates, and the scripts sum over its modes."}, "notes": ["Dispersion: every mode's frequency in cm⁻¹ along three lines from Γ, in the reciprocal axes of the conventional cell, up to the wave that doubles the primitive cell. A point with * is interpolated."], "values": {"has_no_imaginary_phonon_by_a_learned_potential": true, "lowest_optical_phonon_at_Γ_(negative_if_imaginary)_by_a_learned_potential_in_cm⁻¹": 85, "highest_phonon_at_Γ_without_the_LO_shift_by_a_learned_potential_in_cm⁻¹": 666, "lowest_phonon_among_the_waves_that_double_the_cell_(negative_if_imaginary)_by_a_learned_potential_in_cm⁻¹": 47, "most_imaginary_phonon_(negative_or_0_if_there_is_none)_by_a_learned_potential_in_cm⁻¹": 0, "top_of_the_phonon_spectrum_by_a_learned_potential_in_cm⁻¹": 686, "mean_phonon_frequency_by_a_learned_potential_in_cm⁻¹": 372, "ratio_of_the_lowest_phonon_gap's_upper_edge_to_its_lower_(1_if_there_is_no_gap)_by_a_learned_potential": 1.46, "zero-point_energy_by_a_learned_potential_in_meV_per_atom": 69.1, "vibrational_entropy_at_298_K_by_a_learned_potential_in_J/(K·mol_of_atoms)": 17.8, "harmonic_heat_capacity_at_298_K_by_a_learned_potential_in_J/(K·mol_of_atoms)": 18.8}, "structure": {"cell": {"a": 3.09, "c": 17.803}, "sites": [["Ti", "2a", 0, 0, 0], ["Ti", "4f", "1/3", "2/3", 0.1328], ["Ge", "2b", 0, 0, 0.25], ["C", "4f", "1/3", "2/3", 0.572]], "relaxed_in": "r²SCAN", "starting_structure": "a calculated one from the Materials Project"}, "notes_on_the_results": {"notes": ["Harmonic phonons in the learned potential PET-OMAD, which learned PBEsol, from moving each atom in a supercell at least 10 Å across. The potential itself relaxed the crystal, to 12.00 Å³ per atom, and every value here is for that structure, which DFT didn't relax.", "Stability: no mode is imaginary at the wavevectors that were calculated, and the interpolation finds none between them, though it can miss a weak instability to a uniform strain.", "At Γ the optical modes are at 85 (×2), 91 (×2), 128, 128 (×2), 148, 184 (×2), 184 (×2), 234, 269, 279 (×2), 281 (×2), 304, 397, 400, 583, 586, 623 (×2), 623 (×2), 638 (×2), 639 (×2), 657 and 666 cm⁻¹. The whole spectrum's top is 686 cm⁻¹.", "On the zone's boundary, where a wave doubles the cell, the lowest mode at each point is 47 cm⁻¹ at A, 112 cm⁻¹ at M and 113 cm⁻¹ at L. The softest has 59% of its kinetic energy on Ti and 32% on Ge, and moves the atoms mostly perpendicular to c.", "Branches, with each element's share of their kinetic energy: 24 from 0 to 400 cm⁻¹ (72% Ti, 25% Ge); 12 from 583 to 686 cm⁻¹ (94% C). The gap between them is 183 cm⁻¹ wide, and the frequency of its upper edge is 1.46 times that of its lower edge.", "The mean frequency is 372 cm⁻¹. By element it is 292 for Ti, 153 for Ge and 601 for C. At 298 K the root-mean-square displacement along one axis, averaged over all directions, is 0.054 Å for Ti, 0.078 Å for Ge and 0.060 Å for C.", "The zero-point energy is 69.1 meV per atom, and the vibrational free energy, with it, is 46 meV per atom at 298 K, −35 at 600 K and −197 at 1000 K. At 298 K the entropy is 17.8 and the heat capacity at constant volume 18.8 J/(K·mol of atoms), which is 75% of 3R. These leave out anharmonicity, thermal expansion and any part of the electrons or spins.", "Along (ζ, 0, 0), ζ = 0: 0 (×3), 85 (×2), 91 (×2), 128, 128 (×2), 148, 184 (×2), 184 (×2), 234, 269, 279 (×2), 281 (×2), 304, 397, 400, 583, 586, 623 (×2), 623 (×2), 638 (×2), 639 (×2), 657, 666; ζ = 1/4*: 99, 103, 108, 124, 151, 164, 171, 174, 196, 211, 218, 222, 222, 249, 272, 274, 276, 285 (×2), 295, 329, 338, 373, 377, 594, 594, 618, 619, 622, 622, 623, 625, 630, 632, 651, 652; ζ = 1/2: 112, 113, 141, 143, 205, 209, 254, 256, 257, 259, 260, 268, 279, 279, 286, 286, 287, 295, 338, 342 (×3), 385, 388, 584, 584, 591, 593, 606, 608, 618, 619, 641, 644, 684, 686.", "Along (ζ, ζ, 0), ζ = 0: as above; ζ = 1/3: 115 (×2), 130 (×2), 208, 209, 272 (×2), 273 (×2), 284, 292 (×2), 294, 299 (×2), 303, 317, 338, 343, 348 (×2), 349 (×2), 585 (×2), 588 (×2), 622, 625, 648 (×2), 648 (×2), 663, 666; ζ = 1/2: 112, 113, 141, 143, 205, 209, 254, 256, 257, 259, 260, 268, 279, 279, 286, 286, 287, 295, 338, 342 (×3), 385, 388, 584, 584, 591, 593, 606, 608, 618, 619, 641, 644, 684, 686.", "Along (0, 0, ζ), ζ = 0: as above; ζ = 1/4*: 24 (×2), 36, 68 (×2), 104, 105 (×2), 125 (×2), 170, 184 (×2), 184 (×2), 221, 278, 279 (×2), 281 (×2), 301, 398, 400, 583, 585, 623 (×2), 623 (×2), 639 (×2), 639 (×2), 658, 664; ζ = 1/2: 47 (×4), 71 (×2), 117 (×4), 184 (×4), 198 (×2), 280 (×4), 291 (×2), 399 (×2), 584 (×2), 623 (×4), 639 (×4), 661 (×2)."]}, "run_times": {"this_calculation": ["The learned potential PET-OMAD, relaxation, and finite-displacement phonons in a supercell (288 atoms, 72 displacements): 34 s on 4 vCPUs (AMD EPYC).", "phonopy, phonon spectrum and thermal properties from given force constants (12 atoms): 1 s on 4 vCPUs (AMD EPYC).", "phonopy, phonon dispersion from given force constants (12 atoms): 1 s on 4 vCPUs (AMD EPYC).", "Together these used 2.4 vCPU-minutes."]}}